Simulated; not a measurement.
{"material": "Nb₄N₅ on Si(001)", "family": "metallic compounds on silicon and germanium", "design": {"semiconductor": "Si", "face": "(001)", "contact": "Nb4N5"}, "name": "Nb₄N₅ on Si(001)", "semiconductor": "Si", "semiconductor_face": "(001)", "contact": "Nb4N5", "contact_structure": "relaxed from COD 1539323", "contact_space_group": "I4/m", "spin": "none, so any magnetic order is left out", "terminating_element": null, "segregated_element": null, "method": "Periodic cells of alternating semiconductor and contact, each with two interfaces and its own orientation of the contact, which takes the strain. The learned potential PET-MAD chose each cell's endings and arrangement. Our DFT code then relaxed all but the semiconductor's middle in r²SCAN (PAW, 480 eV). A barrier joins r²SCAN's Fermi level to the bulk's HSE06 band edges through the electrostatic potential in that middle, with spin–orbit coupling in the valence edge. It and the interface energy are means of the cell's two interfaces. The interface energy is against the bulk semiconductor and the strained contact, whose strain energy is the learned potential's, at the chemical potentials given, which are in the middle of any range that is left free, and against the pure element for any added atoms. That with no reservoir has each cell at the potentials that favour it least, of those that the two crystals allow. A relaxation has settled once its forces are under 0.12 eV/Å and the next step promises under 0.03 eV, or once they are under 0.35 eV/Å and two steps have gained under 0.03 eV.", "check_against_measurements": {"summary": "This method failed its comparison with measurements on such contacts. Against published barriers of 12 compound contacts on Si and Ge, half of them sputtered nitrides and most with one reading, it was 0.30 eV off (root mean square). The difference between two contacts was 0.36 eV off, which is worse than the 0.26 eV of predicting none, and had the right sign in only 7 of 18 pairs that differ by 0.2 eV or more. Three of the nitrides, including the worst miss, had an amorphous layer at the interface, which the calculation lacks, but it fails without them too. SiGe and interface energies are unchecked. So these values are this method's, and aren't known to be a real contact's.", "properties": {}}, "notes": ["every interface is clean and at 0 K; the search lets the outer 3 to 4 Å of each crystal mix, which for a reactive metal can take up most or all of the contact, as that may be only 11 Å thick", "the search is short and can miss the lowest arrangement, and the barriers have no image lowering or band bending", "the k-mesh is shifted to leave out the zone's centre, so states at a band's very edge aren't sampled; a negative barrier means that the Fermi level lies in the band, and its size is rough", "VASP supplied the band edges' small steps from the k-mesh to the true extrema, and the spin–orbit shift"], "caution": "Some of these results are doubtful; see the notes after them.", "electron_barrier_eV": 0.56, "hole_barrier_eV": 0.56, "hse06_band_gap_eV": 1.12, "interface_energy_J_per_m2": 1.45, "interface_energy_with_no_reservoir_J_per_m2": 2.05, "values_are": "means over the cells", "cells_without_a_result": 0, "barrier_standard_error_eV": 0.08, "barrier_standard_error_is": "from the 0.14 eV by which such a contact's cells usually scatter", "chemical_potentials_against_the_elements_eV": {"Si": 0.0, "Nb": -1.39, "N": -1.11}, "cells": [{"contact_face": "(110)", "contact_strains_percent": [2.8, -3.2], "area_angstrom2": 103.6, "formula": "N81Nb61Si126", "electron_barrier_eV": 0.61, "hole_barrier_eV": 0.51, "interface_energy_J_per_m2": 1.54, "rough_electron_barriers_at_the_semiconductors_upper_and_lower_faces_from_the_field_in_its_middle_eV": [0.42, 0.81], "k_mesh": [6, 2, 1], "largest_force_eV_per_angstrom": 0.188, "relaxation_settled": false, "thickest_mixed_layer_angstrom": 0.2, "contact_atoms": 142, "contact_atoms_over_3.6_angstrom_from_the_semiconductors": 95, "structure_from_the_learned_potential": {"lattice_angstrom": [[3.846, 3.846, 0.0], [-15.386, 11.539, 0.0], [2.967, -0.657, 40.348]], "species": ["Nb", "Nb", "Nb", "Nb", "Nb", "N", "N", "N", "N", "N", "N", "N", "N", "Nb", "N", "N", "Nb", "Nb", "Nb", "Nb", "N", "Nb", "N", "N", "N", "N", "Nb", "Nb", "Nb", "Nb", "N", "N", "N", "N", "N", "Si", "Si", "Si", "Si", "Si", "Si", "Si", "Si", "Si", "Si", "Si", "Si", "Si", "Si", "Si", "Si", "Si", "Si", "Si", "Si", "Si", "Si", "Si", "Si", "Si", "Si", "Si", "Si", "Si", "Si", "Si", "Si", "Si", "Si", "Si", "Si", "Si", "Si", "Si", "Si", "Si", "Si", "Si", "Si", "Si", "Si", "Si", "Si", "Si", "Si", "Si", "Si", "Si", "Si", "Si", "Si", "Si", "Si", "Si", "Si", "Si", "Si", "Si", "Si", "Si", "Si", "Si", "Si", "Si", "Si", "Si", "Si", "Si", "Si", "Si", "Si", "Si", "Si", "Si", "Si", "Si", "Si", "Si", "Si", "Si", "Si", "Si", "Si", "Si", "Si", "Si", "Si", "Si", "Si", "Si", "Si", "Si", "Si", "Si", "Si", "Si", "Si", "Si", "Si", "Si", "Si", "Si", "Si", "Si", "Si", "Si", "Si", "Si", "Si", "Si", "Si", "Si", "Si", "Si", "Si", "Si", "Si", "Si", "Si", "N", "Si", "Si", "Nb", "N", "N", "N", "N", "N", "Nb", "N", "Nb", "Nb", "Nb", "Nb", "N", "N", "N", "N", "Nb", "Nb", "Nb", "Nb", "N", "N", "N", "N", "Nb", "N", "N", "N", "N", "N", "N", "Nb", "Nb", "Nb", "Nb", "Nb", "N", "N", "N", "N", "N", "Nb", "Nb", "Nb", "Nb", "Nb", "N", "N", "N", "N", "N", "Nb", "Nb", "Nb", "Nb", "Nb", "N", "N", "N", "N", "N", "Nb", "Nb", "Nb", "Nb", "Nb", "N", "N", "N", "N", "N", "N", "N", "N", "N", "N", "Nb", "Nb", "Nb", "Nb", "Nb", "N", "N", "N", "N", "N", "Nb", "Nb", "Nb", "Nb", "Nb", "N", "N", "N", "N", "N", "Nb", "Nb", "Nb", "Nb", "Nb", "N", "N", "N", "N", "N"], "cartesian_positions_angstrom": [[-3.754, 4.474, -17.208], [-11.398, 13.003, -17.195], [0.144, 2.931, -17.233], [-7.547, 11.424, -17.156], [-7.562, 6.055, -17.18], [2.006, 2.027, -17.114], [-5.699, 10.513, -17.098], [-5.698, 5.112, -17.051], [-1.872, 3.519, -17.014], [-9.494, 12.19, -16.908], [-14.446, 10.958, -16.211], [0.849, 4.729, -16.201], [-2.978, 6.281, -16.157], [2.787, 3.923, -16.238], [-6.816, 7.876, -16.214], [-10.768, 9.416, -16.199], [-4.878, 7.022, -16.174], [-8.81, 8.425, -16.028], [-1.13, 5.425, -16.078], [-12.776, 10.077, -15.604], [-0.29, 1.836, -15.37], [-9.962, 11.008, -15.33], [-11.827, 11.907, -15.332], [-4.189, 3.356, -15.329], [-4.104, 8.827, -15.298], [-8.015, 10.315, -15.258], [-2.228, 2.711, -15.122], [-6.089, 9.637, -15.077], [-13.683, 12.975, -15.077], [-5.979, 4.61, -14.977], [-1.56, 4.393, -14.373], [-9.31, 7.741, -14.347], [2.208, 3.083, -14.283], [-5.47, 6.267, -14.185], [-9.397, 13.391, -13.737], [-5.776, 7.696, -13.133], [1.894, 4.385, -13.129], [-13.514, 11.213, -13.023], [-9.615, 11.817, -12.901], [-5.755, 10.963, -12.787], [-1.968, 7.125, -12.688], [-1.868, 4.733, -12.694], [3.777, 3.917, -11.688], [-11.604, 11.596, -11.625], [0.082, 3.994, -11.586], [-7.627, 7.532, -11.588], [-7.703, 11.505, -11.572], [-3.827, 3.895, -11.555], [-3.937, 7.66, -11.554], [0.044, 1.992, -10.291], [-11.623, 13.534, -10.271], [-7.718, 9.535, -10.26], [-11.508, 9.641, -10.257], [0.116, 5.845, -10.156], [-3.917, 5.775, -10.156], [-3.831, 9.543, -10.154], [-9.639, 13.486, -8.932], [-1.901, 5.794, -8.87], [-5.799, 9.594, -8.858], [-9.618, 9.603, -8.862], [1.908, 1.957, -8.852], [-1.83, 1.954, -8.827], [-5.79, 5.733, -8.766], [-9.618, 11.559, -7.53], [-13.464, 11.544, -7.517], [-9.638, 7.682, -7.494], [-1.886, 3.877, -7.484], [1.95, 3.866, -7.477], [-5.792, 7.689, -7.466], [-1.922, 7.664, -7.44], [-7.709, 11.543, -6.132], [-3.86, 7.688, -6.11], [-7.716, 7.692, -6.119], [0.022, 3.859, -6.116], [-3.822, 3.844, -6.12], [-11.537, 11.54, -6.145], [0.019, -0.003, -6.12], [-11.539, 9.616, -4.76], [-3.846, 9.616, -4.76], [-7.693, 9.616, -4.76], [0.0, 5.77, -4.76], [-3.846, 5.77, -4.76], [-11.539, 13.462, -4.76], [0.0, 1.923, -4.76], [-5.77, 9.616, -3.4], [-1.923, 5.77, -3.4], [-5.77, 5.77, -3.4], [1.923, 1.923, -3.4], [-1.923, 1.923, -3.4], [-9.616, 9.616, -3.4], [-9.616, 13.462, -3.4], [-9.616, 7.693, -2.04], [-1.923, 7.693, -2.04], [-5.77, 7.693, -2.04], [1.923, 3.846, -2.04], [-1.923, 3.846, -2.04], [-9.616, 11.539, -2.04], [-13.462, 11.539, -2.04], [-3.846, 7.693, -0.68], [0.0, 3.846, -0.68], [-3.846, 3.846, -0.68], [-11.539, 11.539, -0.68], [0.0, 0.0, -0.68], [-7.693, 7.693, -0.68], [-7.693, 11.539, -0.68], [-3.846, 9.616, 0.68], [0.0, 5.77, 0.68], [-3.846, 5.77, 0.68], [-11.539, 13.462, 0.68], [0.0, 1.923, 0.68], [-7.693, 9.616, 0.68], [-11.539, 9.616, 0.68], [-1.923, 5.77, 2.04], [1.923, 1.923, 2.04], [-1.923, 1.923, 2.04], [-9.616, 9.616, 2.04], [-9.616, 13.462, 2.04], [-5.77, 5.77, 2.04], [-5.77, 9.616, 2.04], [-1.923, 7.693, 3.4], [1.923, 3.846, 3.4], [-1.923, 3.846, 3.4], [-9.616, 11.539, 3.4], [-13.462, 11.539, 3.4], [-5.77, 7.693, 3.4], [-9.616, 7.693, 3.4], [0.0, 3.846, 4.76], [-11.539, 11.539, 4.76], [0.0, 0.0, 4.76], [-7.693, 7.693, 4.76], [-7.693, 11.539, 4.76], [-3.846, 3.846, 4.76], [-3.846, 7.693, 4.76], [-0.009, 5.748, 6.186], [-11.532, 13.447, 6.142], [-0.062, 1.916, 6.11], [-7.683, 9.628, 6.118], [-11.525, 9.634, 6.062], [-3.778, 5.758, 6.187], [-3.866, 9.631, 6.074], [-9.628, 9.725, 7.418], [-5.814, 5.744, 7.405], [-13.536, 13.391, 7.429], [-9.531, 13.456, 7.455], [-5.747, 9.701, 7.476], [-1.933, 1.862, 7.572], [-1.865, 5.665, 7.676], [-5.884, 7.702, 8.705], [-9.735, 7.872, 8.799], [1.931, 3.705, 8.84], [-2.034, 7.747, 8.848], [-13.422, 11.505, 8.833], [-9.494, 11.572, 8.853], [-1.812, 3.65, 9.16], [-11.516, 14.525, 9.972], [-11.45, 12.131, 9.985], [-7.726, 8.364, 9.967], [-4.014, 7.519, 10.064], [0.202, 3.306, 10.422], [-3.026, 3.591, 10.409], [-7.671, 11.602, 10.44], [-4.458, 4.526, 10.629], [-5.184, 9.824, 10.74], [-4.175, 6.18, 11.232], [-11.792, 9.169, 11.46], [-8.109, 7.668, 11.528], [-0.097, 4.634, 11.567], [-11.801, 14.896, 11.65], [0.506, 6.331, 12.127], [-1.292, 7.634, 12.129], [-11.287, 10.823, 12.279], [-7.44, 9.597, 12.299], [0.46, 1.181, 12.368], [-3.362, 8.192, 12.495], [-5.423, 8.823, 12.515], [-9.331, 10.456, 12.564], [-13.008, 12.107, 12.622], [-1.459, 2.122, 12.634], [-4.447, 5.547, 13.269], [-12.223, 13.908, 13.388], [-8.486, 6.871, 13.422], [-8.509, 12.252, 13.452], [-6.511, 6.042, 13.403], [-10.397, 13.015, 13.47], [-2.646, 4.619, 13.472], [-6.615, 11.349, 13.485], [-0.722, 3.884, 13.51], [1.196, 3.036, 13.524], [0.048, 5.825, 14.188], [0.053, 0.416, 14.285], [-7.719, 8.727, 14.351], [-11.536, 10.313, 14.352], [-3.769, 7.286, 14.362], [-5.842, 7.838, 14.397], [-9.697, 9.35, 14.45], [-13.465, 10.972, 14.508], [1.906, 4.864, 14.538], [-1.934, 6.317, 14.639], [-12.678, 12.885, 15.36], [-8.907, 11.223, 15.321], [-1.131, 2.923, 15.39], [-4.97, 4.437, 15.274], [-5.049, 9.698, 15.314], [0.818, 2.189, 15.498], [-10.732, 12.248, 15.51], [-3.07, 3.686, 15.441], [-6.859, 5.215, 15.468], [-6.897, 10.646, 15.528], [1.545, 3.958, 16.387], [-10.013, 13.956, 16.387], [-2.296, 5.506, 16.386], [-6.167, 6.998, 16.337], [-10.041, 8.516, 16.372], [-13.122, 11.857, 17.226], [-9.31, 10.248, 17.194], [-1.571, 1.886, 17.231], [-1.528, 7.323, 17.269], [-5.443, 8.72, 17.216], [0.408, 1.228, 17.434], [-11.134, 11.227, 17.414], [-3.438, 2.764, 17.428], [-3.451, 8.137, 17.402], [-7.316, 9.642, 17.408], [1.2, 3.127, 18.245], [-10.337, 13.104, 18.28], [-2.644, 4.677, 18.227], [-6.525, 6.194, 18.23], [-6.54, 11.534, 18.277], [-12.345, 13.714, 18.362], [-8.496, 12.183, 18.276], [-0.804, 3.717, 18.377], [-4.648, 5.252, 18.371], [-8.515, 6.759, 18.319], [1.949, 4.943, 19.257], [-13.43, 11.096, 19.265], [-1.89, 6.484, 19.264], [-5.753, 7.992, 19.263], [-9.596, 9.536, 19.242], [-0.044, 0.144, 19.369], [-11.577, 10.133, 19.337], [-0.05, 5.522, 19.396], [-3.9, 7.064, 19.358], [-7.756, 8.586, 19.292], [0.733, 2.035, 20.205], [-10.789, 12.025, 20.185], [-3.111, 3.572, 20.211], [-3.114, 8.96, 20.179], [-6.983, 10.445, 20.18], [-1.133, 2.946, 20.408], [-12.668, 12.948, 20.394], [-4.965, 4.5, 20.416], [-4.966, 9.89, 20.39], [-8.783, 11.505, 20.349], [-0.397, 4.687, 21.258], [-11.94, 14.7, 21.229], [-4.244, 6.256, 21.247], [-8.129, 7.763, 21.232], [-11.882, 9.314, 21.238], [0.324, 1.045, 22.137], [-11.16, 11.055, 22.114], [0.326, 6.417, 22.147], [-3.536, 8.008, 22.099], [-7.446, 9.433, 22.033], [-1.559, 1.911, 22.273], [-13.071, 11.917, 22.23], [-1.545, 7.353, 22.28], [-5.425, 8.942, 22.3], [-9.157, 10.502, 22.235]]}, "structure_relaxed_in_r2scan": {"lattice_angstrom": [[3.846, 3.846, 0.0], [-15.386, 11.539, 0.0], [2.934, -0.711, 40.435]], "species": ["Nb", "Nb", "Nb", "Nb", "Nb", "N", "N", "N", "N", "N", "N", "N", "N", "Nb", "N", "N", "Nb", "Nb", "Nb", "Nb", "N", "Nb", "N", "N", "N", "N", "Nb", "Nb", "Nb", "Nb", "N", "N", "N", "N", "N", "Si", "Si", "Si", "Si", "Si", "Si", "Si", "Si", "Si", "Si", "Si", "Si", "Si", "Si", "Si", "Si", "Si", "Si", "Si", "Si", "Si", "Si", "Si", "Si", "Si", "Si", "Si", "Si", "Si", "Si", "Si", "Si", "Si", "Si", "Si", "Si", "Si", "Si", "Si", "Si", "Si", "Si", "Si", "Si", "Si", "Si", "Si", "Si", "Si", "Si", "Si", "Si", "Si", "Si", "Si", "Si", "Si", "Si", "Si", "Si", "Si", "Si", "Si", "Si", "Si", "Si", "Si", "Si", "Si", "Si", "Si", "Si", "Si", "Si", "Si", "Si", "Si", "Si", "Si", "Si", "Si", "Si", "Si", "Si", "Si", "Si", "Si", "Si", "Si", "Si", "Si", "Si", "Si", "Si", "Si", "Si", "Si", "Si", "Si", "Si", "Si", "Si", "Si", "Si", "Si", "Si", "Si", "Si", "Si", "Si", "Si", "Si", "Si", "Si", "Si", "Si", "Si", "Si", "Si", "Si", "Si", "Si", "Si", "Si", "N", "Si", "Si", "Nb", "N", "N", "N", "N", "N", "Nb", "N", "Nb", "Nb", "Nb", "Nb", "N", "N", "N", "N", "Nb", "Nb", "Nb", "Nb", "N", "N", "N", "N", "Nb", "N", "N", "N", "N", "N", "N", "Nb", "Nb", "Nb", "Nb", "Nb", "N", "N", "N", "N", "N", "Nb", "Nb", "Nb", "Nb", "Nb", "N", "N", "N", "N", "N", "Nb", "Nb", "Nb", "Nb", "Nb", "N", "N", "N", "N", "N", "Nb", "Nb", "Nb", "Nb", "Nb", "N", "N", "N", "N", "N", "N", "N", "N", "N", "N", "Nb", "Nb", "Nb", "Nb", "Nb", "N", "N", "N", "N", "N", "Nb", "Nb", "Nb", "Nb", "Nb", "N", "N", "N", "N", "N", "Nb", "Nb", "Nb", "Nb", "Nb", "N", "N", "N", "N", "N"], "cartesian_positions_angstrom": [[-3.725, 4.504, -17.385], [-11.407, 13.02, -17.13], [0.199, 2.992, -17.242], [-7.498, 11.432, -17.072], [-7.655, 6.08, -17.06], [1.998, 2.062, -17.126], [-5.693, 10.583, -17.187], [-5.66, 5.257, -17.15], [-1.851, 3.567, -17.014], [-9.449, 12.269, -16.868], [-14.415, 10.984, -16.22], [0.822, 4.779, -16.216], [-2.969, 6.355, -16.284], [2.857, 3.982, -16.306], [-6.737, 7.917, -16.281], [-10.723, 9.448, -16.208], [-4.969, 6.867, -15.944], [-8.787, 8.436, -15.974], [-1.231, 5.34, -15.918], [-12.747, 10.102, -15.62], [-0.27, 1.853, -15.363], [-9.875, 11.035, -15.306], [-11.823, 11.927, -15.379], [-4.213, 3.287, -15.3], [-4.12, 8.785, -15.224], [-7.985, 10.365, -15.2], [-2.362, 2.596, -15.136], [-5.962, 9.746, -15.074], [-13.694, 12.992, -15.027], [-6.018, 4.507, -15.051], [-1.657, 4.382, -14.34], [-9.242, 7.864, -14.251], [2.237, 3.065, -14.288], [-5.501, 6.283, -14.123], [-9.378, 13.336, -13.8], [-5.772, 7.703, -13.076], [1.891, 4.378, -13.139], [-13.511, 11.187, -13.018], [-9.616, 11.801, -12.857], [-5.719, 11.037, -12.733], [-1.976, 7.188, -12.666], [-1.911, 4.764, -12.647], [3.756, 3.902, -11.694], [-11.61, 11.546, -11.613], [0.064, 3.981, -11.612], [-7.595, 7.54, -11.546], [-7.7, 11.492, -11.559], [-3.853, 3.899, -11.523], [-3.944, 7.677, -11.516], [0.047, 1.986, -10.302], [-11.633, 13.51, -10.284], [-7.717, 9.534, -10.23], [-11.511, 9.61, -10.234], [0.116, 5.828, -10.166], [-3.919, 5.784, -10.134], [-3.819, 9.552, -10.122], [-9.651, 13.479, -8.934], [-1.897, 5.794, -8.877], [-5.792, 9.592, -8.846], [-9.616, 9.596, -8.841], [1.902, 1.955, -8.859], [-1.832, 1.941, -8.839], [-5.783, 5.724, -8.738], [-9.621, 11.558, -7.527], [-13.477, 11.542, -7.524], [-9.64, 7.672, -7.486], [-1.88, 3.873, -7.5], [1.944, 3.862, -7.484], [-5.792, 7.687, -7.457], [-1.908, 7.65, -7.43], [-7.71, 11.546, -6.13], [-3.855, 7.687, -6.11], [-7.716, 7.692, -6.115], [0.019, 3.859, -6.12], [-3.81, 3.84, -6.12], [-11.546, 11.54, -6.151], [0.009, -0.005, -6.124], [-11.539, 9.616, -4.76], [-3.846, 9.616, -4.76], [-7.693, 9.616, -4.76], [0.0, 5.77, -4.76], [-3.846, 5.77, -4.76], [-11.539, 13.462, -4.76], [0.0, 1.923, -4.76], [-5.77, 9.616, -3.4], [-1.923, 5.77, -3.4], [-5.77, 5.77, -3.4], [1.923, 1.923, -3.4], [-1.923, 1.923, -3.4], [-9.616, 9.616, -3.4], [-9.616, 13.462, -3.4], [-9.616, 7.693, -2.04], [-1.923, 7.693, -2.04], [-5.77, 7.693, -2.04], [1.923, 3.846, -2.04], [-1.923, 3.846, -2.04], [-9.616, 11.539, -2.04], [-13.462, 11.539, -2.04], [-3.846, 7.693, -0.68], [0.0, 3.846, -0.68], [-3.846, 3.846, -0.68], [-11.539, 11.539, -0.68], [0.0, 0.0, -0.68], [-7.693, 7.693, -0.68], [-7.693, 11.539, -0.68], [-3.846, 9.616, 0.68], [0.0, 5.77, 0.68], [-3.846, 5.77, 0.68], [-11.539, 13.462, 0.68], [0.0, 1.923, 0.68], [-7.693, 9.616, 0.68], [-11.539, 9.616, 0.68], [-1.923, 5.77, 2.04], [1.923, 1.923, 2.04], [-1.923, 1.923, 2.04], [-9.616, 9.616, 2.04], [-9.616, 13.462, 2.04], [-5.77, 5.77, 2.04], [-5.77, 9.616, 2.04], [-1.923, 7.693, 3.4], [1.923, 3.846, 3.4], [-1.923, 3.846, 3.4], [-9.616, 11.539, 3.4], [-13.462, 11.539, 3.4], [-5.77, 7.693, 3.4], [-9.616, 7.693, 3.4], [0.0, 3.846, 4.76], [-11.539, 11.539, 4.76], [0.0, 0.0, 4.76], [-7.693, 7.693, 4.76], [-7.693, 11.539, 4.76], [-3.846, 3.846, 4.76], [-3.846, 7.693, 4.76], [-0.001, 5.741, 6.184], [-11.551, 13.449, 6.144], [-0.061, 1.919, 6.105], [-7.683, 9.626, 6.117], [-11.533, 9.633, 6.054], [-3.772, 5.762, 6.18], [-3.878, 9.63, 6.077], [-9.631, 9.732, 7.4], [-5.809, 5.757, 7.381], [-13.549, 13.406, 7.438], [-9.545, 13.46, 7.434], [-5.757, 9.719, 7.487], [-1.925, 1.866, 7.57], [-1.862, 5.636, 7.675], [-5.891, 7.701, 8.714], [-9.724, 7.89, 8.8], [1.933, 3.72, 8.858], [-2.006, 7.743, 8.792], [-13.412, 11.504, 8.813], [-9.49, 11.578, 8.826], [-1.784, 3.636, 9.159], [-11.499, 14.501, 9.935], [-11.456, 12.083, 9.974], [-7.744, 8.293, 10.029], [-3.977, 7.555, 10.002], [0.207, 3.328, 10.446], [-3.021, 3.559, 10.406], [-7.686, 11.585, 10.41], [-4.454, 4.498, 10.596], [-5.318, 9.744, 10.686], [-4.142, 6.174, 11.15], [-11.768, 9.135, 11.44], [-8.208, 7.585, 11.565], [-0.113, 4.616, 11.639], [-11.746, 14.905, 11.613], [0.536, 6.321, 12.128], [-1.308, 7.648, 12.069], [-11.261, 10.899, 12.332], [-7.537, 9.524, 12.291], [0.551, 1.268, 12.403], [-3.384, 8.021, 12.465], [-5.423, 8.85, 12.504], [-9.333, 10.467, 12.623], [-12.994, 12.138, 12.593], [-1.479, 2.07, 12.654], [-4.426, 5.601, 13.173], [-12.182, 13.989, 13.239], [-8.493, 6.882, 13.482], [-8.454, 12.396, 13.31], [-6.521, 5.963, 13.477], [-10.437, 12.953, 13.61], [-2.715, 4.541, 13.483], [-6.672, 11.327, 13.545], [-0.76, 3.857, 13.563], [1.202, 2.97, 13.551], [0.022, 5.777, 14.248], [0.029, 0.371, 14.306], [-7.698, 8.72, 14.393], [-11.584, 10.228, 14.444], [-3.808, 7.278, 14.463], [-5.803, 7.837, 14.344], [-9.645, 9.314, 14.508], [-13.52, 10.931, 14.71], [1.854, 4.768, 14.584], [-1.988, 6.282, 14.594], [-12.705, 12.851, 15.41], [-8.912, 11.208, 15.356], [-1.172, 2.875, 15.375], [-5.02, 4.367, 15.297], [-5.061, 9.697, 15.318], [0.798, 2.044, 15.485], [-10.898, 11.92, 15.427], [-3.083, 3.752, 15.478], [-6.862, 5.231, 15.543], [-6.956, 10.649, 15.576], [1.501, 3.896, 16.429], [-10.065, 13.866, 16.428], [-2.331, 5.484, 16.43], [-6.178, 6.994, 16.338], [-10.043, 8.506, 16.427], [-13.157, 11.812, 17.333], [-9.318, 10.221, 17.279], [-1.594, 1.848, 17.236], [-1.587, 7.252, 17.278], [-5.452, 8.681, 17.221], [0.379, 1.217, 17.494], [-11.148, 11.216, 17.478], [-3.457, 2.758, 17.455], [-3.48, 8.117, 17.47], [-7.317, 9.634, 17.476], [1.172, 3.15, 18.309], [-10.329, 13.177, 18.284], [-2.676, 4.635, 18.307], [-6.529, 6.192, 18.272], [-6.529, 11.532, 18.339], [-12.373, 13.677, 18.459], [-8.535, 12.136, 18.391], [-0.822, 3.701, 18.36], [-4.679, 5.221, 18.353], [-8.523, 6.749, 18.365], [1.921, 4.944, 19.282], [-13.451, 11.074, 19.4], [-1.907, 6.466, 19.294], [-5.748, 8.017, 19.291], [-9.611, 9.515, 19.343], [-0.072, 0.094, 19.437], [-11.578, 10.135, 19.394], [-0.114, 5.436, 19.486], [-3.922, 7.029, 19.426], [-7.776, 8.575, 19.365], [0.724, 2.005, 20.261], [-10.787, 12.026, 20.243], [-3.164, 3.563, 20.257], [-3.109, 8.948, 20.214], [-6.993, 10.459, 20.238], [-1.158, 2.954, 20.418], [-12.676, 12.886, 20.488], [-4.964, 4.578, 20.433], [-4.971, 9.866, 20.439], [-8.809, 11.495, 20.461], [-0.392, 4.749, 21.327], [-11.963, 14.696, 21.3], [-4.28, 6.235, 21.356], [-8.137, 7.71, 21.313], [-11.901, 9.291, 21.343], [0.249, 1.158, 22.217], [-11.161, 11.006, 22.164], [0.454, 6.676, 22.332], [-3.547, 7.957, 22.118], [-7.418, 9.397, 22.068], [-1.609, 1.878, 22.338], [-13.11, 11.898, 22.336], [-1.553, 7.43, 22.355], [-5.421, 8.947, 22.41], [-9.13, 10.468, 22.338]]}}, {"contact_face": "(100)", "contact_strains_percent": [6.7, -5.8], "area_angstrom2": 59.2, "formula": "N42Nb29Si71", "electron_barrier_eV": 0.45, "hole_barrier_eV": 0.67, "interface_energy_J_per_m2": 1.11, "k_mesh": [4, 4, 1], "largest_force_eV_per_angstrom": 0.098, "relaxation_settled": true, "thickest_mixed_layer_angstrom": 0.2, "contact_atoms": 71, "contact_atoms_over_3.6_angstrom_from_the_semiconductors": 43, "structure_from_the_learned_potential": {"lattice_angstrom": [[-7.693, 0.0, 0.0], [-3.846, -7.693, 0.0], [-2.068, -0.18, 37.878]], "species": ["N", "Nb", "Nb", "N", "N", "Nb", "Nb", "N", "Nb", "N", "N", "N", "Nb", "N", "N", "Si", "Si", "Si", "Si", "Si", "Si", "Si", "Si", "Si", "Si", "Si", "Si", "Si", "Si", "Si", "Si", "Si", "Si", "Si", "Si", "Si", "Si", "Si", "Si", "Si", "Si", "Si", "Si", "Si", "Si", "Si", "Si", "Si", "Si", "Si", "Si", "Si", "Si", "Si", "Si", "Si", "Si", "Si", "Si", "Si", "Si", "Si", "Si", "Si", "Si", "Si", "Si", "Si", "Si", "Si", "Si", "Si", "Si", "Si", "Si", "Si", "Si", "Si", "Si", "Si", "Si", "Si", "Si", "N", "N", "Si", "Si", "Si", "N", "N", "N", "N", "Nb", "N", "Nb", "Nb", "N", "Nb", "Nb", "N", "Nb", "N", "Nb", "N", "N", "N", "N", "N", "Nb", "Nb", "N", "N", "Nb", "Nb", "Nb", "Nb", "N", "N", "Nb", "Nb", "N", "N", "N", "N", "N", "N", "Nb", "Nb", "N", "N", "Nb", "Nb", "Nb", "Nb", "N", "N", "Nb", "Nb", "N", "N", "N", "N"], "cartesian_positions_angstrom": [[-6.756, -5.231, -14.754], [-7.86, -3.451, -14.82], [-6.226, -7.244, -14.791], [-1.074, -1.364, -14.689], [-6.068, -2.252, -14.24], [-6.921, -0.394, -14.175], [-5.105, -4.093, -14.141], [-4.092, -6.075, -14.124], [-9.984, -5.047, -13.546], [-3.363, -3.46, -13.005], [-2.906, -0.224, -12.816], [-8.444, -3.732, -12.775], [-1.541, -1.661, -12.79], [-9.643, -7.309, -12.478], [-5.749, -4.083, -12.091], [-8.051, -7.634, -11.716], [-7.358, -0.007, -11.558], [-7.326, -3.906, -11.481], [-4.193, -3.756, -11.473], [-3.823, -5.766, -10.237], [-3.953, -1.811, -10.209], [-7.578, -1.925, -10.171], [-7.716, -5.818, -10.2], [-1.922, -1.882, -8.934], [-5.762, -5.812, -8.886], [-9.624, -5.763, -8.842], [-5.739, -1.916, -8.723], [-1.929, -3.811, -7.529], [-1.91, -0.008, -7.497], [-5.768, -3.898, -7.473], [-9.62, -7.657, -7.437], [-7.702, -0.0, -6.108], [-3.83, 0.001, -6.118], [-7.706, -3.845, -6.135], [-3.836, -3.846, -6.13], [-3.846, -5.77, -4.76], [-7.693, -5.77, -4.76], [-7.693, -1.923, -4.76], [-3.846, -1.923, -4.76], [-5.77, -1.923, -3.4], [-1.923, -1.923, -3.4], [-5.77, -5.77, -3.4], [-9.616, -5.77, -3.4], [-5.77, 0.0, -2.04], [-1.923, 0.0, -2.04], [-5.77, -3.846, -2.04], [-9.616, -3.846, -2.04], [-3.846, -3.846, -0.68], [-7.693, -3.846, -0.68], [0.0, 0.0, -0.68], [-3.846, 0.0, -0.68], [-3.846, -1.923, 0.68], [-7.693, -1.923, 0.68], [-3.846, -5.77, 0.68], [-7.693, -5.77, 0.68], [-9.616, -5.77, 2.04], [-5.77, -5.77, 2.04], [-5.77, -1.923, 2.04], [-1.923, -1.923, 2.04], [-9.616, -3.846, 3.4], [-5.77, -3.846, 3.4], [-5.77, 0.0, 3.4], [-1.923, 0.0, 3.4], [-3.846, 0.0, 4.76], [0.0, 0.0, 4.76], [-3.846, -3.846, 4.76], [-7.693, -3.846, 4.76], [-7.688, -5.766, 6.109], [-3.879, -5.768, 6.061], [-3.836, -1.936, 6.163], [-7.68, -1.922, 6.167], [-9.67, -5.743, 7.377], [-5.746, -5.79, 7.465], [-1.912, -1.902, 7.557], [-5.751, -1.966, 7.563], [-9.676, -7.613, 8.761], [-9.549, -3.905, 8.827], [-5.84, -7.635, 8.924], [-5.693, -3.955, 8.929], [-7.851, -7.079, 10.137], [-7.665, -4.546, 10.15], [-7.708, -0.103, 10.184], [-3.688, -3.886, 10.276], [-4.414, -0.403, 11.488], [-7.611, -3.634, 11.633], [-3.529, -1.881, 11.662], [-3.669, -5.919, 11.693], [-8.055, -1.901, 11.713], [-1.951, -1.514, 12.168], [-4.956, -5.339, 12.747], [-6.891, -1.541, 12.926], [-10.037, -6.022, 12.98], [-6.006, -3.494, 12.982], [-4.249, -2.383, 13.254], [-5.312, -0.221, 13.402], [-3.338, -4.264, 13.798], [-7.336, -6.982, 14.105], [-2.557, -1.262, 14.243], [-8.445, -5.141, 14.24], [-9.267, -3.161, 14.333], [-5.562, -5.959, 14.778], [-6.652, -3.983, 14.774], [-7.459, -1.849, 14.952], [-0.89, -0.138, 14.851], [-3.93, -4.755, 15.565], [-5.829, -0.8, 15.459], [-3.163, -1.636, 16.22], [-8.92, -5.476, 16.151], [-2.232, -3.577, 16.33], [-8.042, -7.457, 16.171], [-8.17, -2.41, 16.944], [-6.246, -6.26, 16.854], [-1.416, -0.462, 16.956], [-7.154, -4.294, 16.902], [-4.514, -5.128, 17.524], [-6.442, -1.254, 17.539], [-5.445, -3.172, 17.664], [-3.527, -7.021, 17.676], [-3.584, -1.949, 18.301], [-9.329, -5.76, 18.248], [-2.813, -3.984, 18.366], [-4.707, -0.11, 18.239], [-2.005, -0.861, 19.014], [-7.739, -4.704, 18.943], [-5.019, -5.449, 19.636], [-6.932, -1.581, 19.625], [-4.27, -7.47, 19.672], [-6.15, -3.645, 19.668], [-10.048, -6.22, 20.235], [-4.315, -2.409, 20.296], [-3.309, -4.309, 20.46], [-5.197, -0.422, 20.318], [-2.604, -1.292, 21.052], [-8.324, -5.09, 21.008], [-7.37, -7.012, 21.12], [-1.56, -3.152, 21.035], [-5.58, -5.825, 21.718], [-7.385, -1.94, 21.684], [-0.849, -0.127, 21.752], [-6.544, -3.912, 21.758], [-3.893, -4.796, 22.472], [-5.876, -0.763, 22.356]]}, "structure_relaxed_in_r2scan": {"lattice_angstrom": [[-7.693, 0.0, 0.0], [-3.846, -7.693, 0.0], [-1.97, -0.141, 37.91]], "species": ["N", "Nb", "Nb", "N", "N", "Nb", "Nb", "N", "Nb", "N", "N", "N", "Nb", "N", "N", "Si", "Si", "Si", "Si", "Si", "Si", "Si", "Si", "Si", "Si", "Si", "Si", "Si", "Si", "Si", "Si", "Si", "Si", "Si", "Si", "Si", "Si", "Si", "Si", "Si", "Si", "Si", "Si", "Si", "Si", "Si", "Si", "Si", "Si", "Si", "Si", "Si", "Si", "Si", "Si", "Si", "Si", "Si", "Si", "Si", "Si", "Si", "Si", "Si", "Si", "Si", "Si", "Si", "Si", "Si", "Si", "Si", "Si", "Si", "Si", "Si", "Si", "Si", "Si", "Si", "Si", "Si", "Si", "N", "N", "Si", "Si", "Si", "N", "N", "N", "N", "Nb", "N", "Nb", "Nb", "N", "Nb", "Nb", "N", "Nb", "N", "Nb", "N", "N", "N", "N", "N", "Nb", "Nb", "N", "N", "Nb", "Nb", "Nb", "Nb", "N", "N", "Nb", "Nb", "N", "N", "N", "N", "N", "N", "Nb", "Nb", "N", "N", "Nb", "Nb", "Nb", "Nb", "N", "N", "Nb", "Nb", "N", "N", "N", "N"], "cartesian_positions_angstrom": [[-6.959, -5.272, -14.701], [-7.935, -3.446, -14.821], [-6.071, -6.987, -14.633], [-1.132, -1.364, -14.726], [-6.124, -2.249, -14.271], [-6.98, -0.427, -14.177], [-5.182, -4.147, -14.177], [-4.241, -6.139, -14.02], [-10.068, -5.128, -13.591], [-3.469, -3.44, -13.016], [-2.95, -0.165, -12.88], [-8.56, -3.704, -12.75], [-2.051, -1.967, -13.083], [-9.679, -7.279, -12.496], [-5.829, -4.098, -12.116], [-8.075, -7.6, -11.74], [-7.384, -0.034, -11.57], [-7.395, -3.885, -11.485], [-4.299, -3.766, -11.464], [-3.852, -5.781, -10.27], [-3.979, -1.798, -10.225], [-7.555, -1.92, -10.171], [-7.749, -5.806, -10.214], [-1.928, -1.88, -8.956], [-5.788, -5.808, -8.892], [-9.654, -5.773, -8.853], [-5.758, -1.921, -8.702], [-1.935, -3.813, -7.544], [-1.918, -0.01, -7.51], [-5.757, -3.902, -7.467], [-9.625, -7.657, -7.432], [-7.71, -0.001, -6.11], [-3.834, 0.006, -6.119], [-7.708, -3.846, -6.141], [-3.83, -3.852, -6.125], [-3.846, -5.77, -4.76], [-7.693, -5.77, -4.76], [-7.693, -1.923, -4.76], [-3.846, -1.923, -4.76], [-5.77, -1.923, -3.4], [-1.923, -1.923, -3.4], [-5.77, -5.77, -3.4], [-9.616, -5.77, -3.4], [-5.77, 0.0, -2.04], [-1.923, 0.0, -2.04], [-5.77, -3.846, -2.04], [-9.616, -3.846, -2.04], [-3.846, -3.846, -0.68], [-7.693, -3.846, -0.68], [0.0, 0.0, -0.68], [-3.846, 0.0, -0.68], [-3.846, -1.923, 0.68], [-7.693, -1.923, 0.68], [-3.846, -5.77, 0.68], [-7.693, -5.77, 0.68], [-9.616, -5.77, 2.04], [-5.77, -5.77, 2.04], [-5.77, -1.923, 2.04], [-1.923, -1.923, 2.04], [-9.616, -3.846, 3.4], [-5.77, -3.846, 3.4], [-5.77, 0.0, 3.4], [-1.923, 0.0, 3.4], [-3.846, 0.0, 4.76], [0.0, 0.0, 4.76], [-3.846, -3.846, 4.76], [-7.693, -3.846, 4.76], [-7.693, -5.765, 6.112], [-3.884, -5.768, 6.06], [-3.84, -1.937, 6.16], [-7.682, -1.92, 6.164], [-9.677, -5.751, 7.38], [-5.751, -5.785, 7.463], [-1.916, -1.9, 7.551], [-5.756, -1.961, 7.564], [-9.682, -7.62, 8.77], [-9.546, -3.9, 8.819], [-5.852, -7.634, 8.916], [-5.712, -3.945, 8.926], [-7.859, -7.067, 10.139], [-7.676, -4.545, 10.161], [-7.721, -0.096, 10.187], [-3.697, -3.905, 10.265], [-4.398, -0.384, 11.51], [-7.644, -3.654, 11.664], [-3.548, -1.886, 11.629], [-3.696, -5.926, 11.724], [-8.061, -1.905, 11.709], [-1.97, -1.545, 12.152], [-4.999, -5.363, 12.748], [-6.883, -1.529, 12.904], [-10.058, -6.056, 12.978], [-6.006, -3.52, 12.986], [-4.265, -2.398, 13.223], [-5.311, -0.22, 13.391], [-3.332, -4.254, 13.806], [-7.325, -6.947, 14.168], [-2.593, -1.239, 14.21], [-8.429, -5.121, 14.196], [-9.232, -3.147, 14.338], [-5.458, -5.958, 14.812], [-6.594, -3.961, 14.805], [-7.417, -1.85, 14.967], [-0.896, -0.175, 14.839], [-3.884, -4.733, 15.599], [-5.807, -0.766, 15.46], [-3.129, -1.583, 16.193], [-8.895, -5.442, 16.163], [-2.156, -3.537, 16.354], [-8.076, -7.437, 16.25], [-8.169, -2.422, 16.965], [-6.266, -6.296, 16.86], [-1.356, -0.427, 16.998], [-7.09, -4.281, 16.824], [-4.534, -5.168, 17.489], [-6.42, -1.276, 17.514], [-5.403, -3.161, 17.722], [-3.487, -7.016, 17.708], [-3.535, -1.996, 18.297], [-9.29, -5.719, 18.272], [-2.799, -4.001, 18.383], [-4.671, -0.118, 18.299], [-1.952, -0.852, 19.029], [-7.712, -4.718, 18.961], [-5.013, -5.412, 19.668], [-6.86, -1.532, 19.711], [-4.236, -7.439, 19.74], [-6.19, -3.636, 19.723], [-10.04, -6.218, 20.243], [-4.285, -2.38, 20.285], [-3.304, -4.275, 20.52], [-5.043, -0.326, 20.321], [-2.508, -1.38, 21.014], [-8.374, -5.015, 21.052], [-7.304, -6.981, 21.189], [-1.503, -3.128, 21.036], [-5.582, -5.877, 21.745], [-7.126, -1.805, 21.844], [-0.779, -0.168, 21.788], [-6.547, -3.92, 21.771], [-3.876, -4.78, 22.465], [-5.699, -0.727, 22.303]]}}, {"contact_face": "(110)", "contact_strains_percent": [-0.5, -4.7], "area_angstrom2": 118.4, "formula": "N97Nb72Si152", "electron_barrier_eV": 0.62, "hole_barrier_eV": 0.5, "interface_energy_J_per_m2": 1.69, "k_mesh": [4, 2, 1], "largest_force_eV_per_angstrom": 0.106, "relaxation_settled": true, "thickest_mixed_layer_angstrom": 0.5, "contact_atoms": 169, "contact_atoms_over_3.6_angstrom_from_the_semiconductors": 114, "structure_from_the_learned_potential": {"lattice_angstrom": [[-7.693, 0.0, 0.0], [-3.846, -15.386, 0.0], [4.243, 2.708, 41.72]], "species": ["Nb", "Nb", "Nb", "Nb", "Nb", "N", "N", "N", "N", "N", "Nb", "N", "Nb", "N", "N", "N", "N", "N", "N", "Nb", "Nb", "Nb", "Nb", "Nb", "N", "N", "Nb", "N", "N", "N", "Nb", "Nb", "Nb", "Nb", "Nb", "N", "N", "N", "N", "N", "N", "N", "Si", "Si", "Si", "Si", "Si", "Si", "Si", "Si", "Si", "Si", "Si", "Si", "Si", "Si", "Si", "Si", "Si", "Si", "Si", "Si", "Si", "Si", "Si", "Si", "Si", "Si", "Si", "Si", "Si", "Si", "Si", "Si", "Si", "Si", "Si", "Si", "Si", "Si", "Si", "Si", "Si", "Si", "Si", "Si", "Si", "Si", "Si", "Si", "Si", "Si", "Si", "Si", "Si", "Si", "Si", "Si", "Si", "Si", "Si", "Si", "Si", "Si", "Si", "Si", "Si", "Si", "Si", "Si", "Si", "Si", "Si", "Si", "Si", "Si", "Si", "Si", "Si", "Si", "Si", "Si", "Si", "Si", "Si", "Si", "Si", "Si", "Si", "Si", "Si", "Si", "Si", "Si", "Si", "Si", "Si", "Si", "Si", "Si", "Si", "Si", "Si", "Si", "Si", "Si", "Si", "Si", "Si", "Si", "Si", "Si", "Si", "Si", "Si", "Si", "Si", "Si", "Si", "Si", "Si", "Si", "Si", "Si", "Si", "Si", "Si", "Si", "Si", "Si", "Si", "Si", "Si", "Si", "Si", "Si", "Si", "Si", "Si", "Si", "Si", "Si", "Si", "Si", "Si", "Si", "Si", "Si", "Si", "Si", "N", "Si", "Si", "Si", "Si", "N", "N", "N", "N", "N", "N", "N", "Nb", "Nb", "N", "Nb", "Nb", "N", "N", "N", "Nb", "Nb", "N", "Nb", "Nb", "Nb", "Nb", "Nb", "Nb", "N", "N", "N", "N", "N", "N", "N", "N", "N", "Nb", "N", "N", "N", "Nb", "Nb", "Nb", "Nb", "Nb", "N", "N", "N", "N", "N", "N", "Nb", "Nb", "Nb", "Nb", "Nb", "Nb", "N", "N", "N", "N", "N", "N", "Nb", "Nb", "Nb", "Nb", "Nb", "Nb", "N", "N", "N", "N", "N", "N", "Nb", "Nb", "Nb", "Nb", "Nb", "Nb", "N", "N", "N", "N", "N", "N", "N", "N", "N", "N", "N", "N", "Nb", "Nb", "Nb", "Nb", "Nb", "Nb", "N", "N", "N", "N", "N", "N", "Nb", "Nb", "Nb", "Nb", "Nb", "Nb", "N", "N", "N", "N", "N", "N", "Nb", "Nb", "Nb", "Nb", "Nb", "Nb", "N", "N", "N", "N", "N", "N"], "cartesian_positions_angstrom": [[-8.835, -11.974, -17.299], [-5.609, -9.378, -17.26], [-3.699, -1.693, -17.226], [-4.317, -14.543, -17.209], [-6.922, -4.274, -17.144], [-3.994, -8.188, -17.154], [-10.316, -13.384, -17.111], [-8.43, -5.684, -17.073], [-5.21, -3.109, -17.073], [-1.989, -0.56, -17.053], [-2.44, -6.863, -17.015], [-7.176, -10.747, -17.023], [-8.412, -9.079, -16.312], [-9.907, -10.492, -16.229], [-4.792, -0.173, -16.197], [-6.803, -7.872, -16.179], [-5.444, -13.019, -16.206], [-7.968, -2.788, -16.062], [-3.605, -5.317, -16.106], [-1.893, -4.094, -16.105], [-3.671, -11.88, -15.976], [-6.292, -1.582, -15.953], [-5.107, -6.789, -15.895], [-6.907, -14.499, -15.871], [-4.952, -10.315, -15.337], [-7.519, -0.003, -15.282], [-6.507, -11.649, -15.299], [-3.092, -2.529, -15.234], [-8.112, -12.856, -15.257], [-6.274, -5.164, -15.193], [-3.409, -9.067, -15.206], [-4.669, -3.772, -15.15], [-1.434, -1.356, -15.101], [-9.807, -14.024, -15.082], [-8.051, -6.067, -15.052], [-9.429, -7.656, -14.884], [-4.844, -7.741, -14.246], [-6.266, -15.014, -14.185], [-10.599, -12.396, -14.187], [-1.392, -4.728, -14.113], [-5.737, -2.011, -13.91], [-10.021, -9.736, -13.488], [-5.663, -0.377, -13.083], [-9.559, -8.131, -13.091], [-1.645, -3.405, -12.993], [-10.033, -11.335, -12.896], [-5.676, -3.401, -12.813], [-5.985, -10.873, -12.812], [-5.533, -8.414, -12.787], [-1.944, -0.346, -12.704], [-7.594, -7.723, -11.774], [-7.944, -11.512, -11.646], [-3.651, -3.716, -11.647], [-7.57, -0.052, -11.62], [-3.678, -7.737, -11.516], [-7.582, -3.739, -11.497], [-3.912, -0.165, -11.484], [-4.124, -11.485, -11.438], [-7.65, -5.796, -10.339], [-3.794, -5.713, -10.328], [-7.757, -13.473, -10.308], [-3.904, -13.5, -10.251], [-7.78, -9.589, -10.261], [-7.645, -1.864, -10.112], [-3.816, -9.596, -10.078], [-3.788, -1.981, -10.065], [-5.733, -5.767, -8.936], [-1.884, -5.761, -8.925], [-5.831, -13.487, -8.897], [-9.651, -13.454, -8.886], [-5.828, -9.592, -8.868], [-5.735, -1.937, -8.765], [-9.599, -9.6, -8.764], [-1.866, -1.915, -8.754], [-5.788, -11.543, -7.527], [-5.784, -7.671, -7.514], [-1.887, -3.877, -7.481], [-5.764, -3.888, -7.481], [-1.921, -7.648, -7.48], [-9.613, -15.361, -7.477], [-9.606, -11.555, -7.472], [-5.784, -15.358, -7.457], [-3.854, 0.008, -6.107], [-7.684, -11.55, -6.121], [-7.69, -7.674, -6.124], [-0.0, 0.012, -6.118], [-3.861, -11.542, -6.139], [-3.859, -7.683, -6.134], [-3.831, -3.861, -6.131], [-7.676, -3.862, -6.111], [-7.693, -13.462, -4.76], [-7.693, -9.616, -4.76], [-7.693, -5.77, -4.76], [-3.846, -13.462, -4.76], [-3.846, -9.616, -4.76], [-3.846, -5.77, -4.76], [-3.846, -1.923, -4.76], [-7.693, -1.923, -4.76], [-1.923, -1.923, -3.4], [-5.77, -13.462, -3.4], [-5.77, -9.616, -3.4], [-5.77, -1.923, -3.4], [-9.616, -13.462, -3.4], [-9.616, -9.616, -3.4], [-1.923, -5.77, -3.4], [-5.77, -5.77, -3.4], [-1.923, 0.0, -2.04], [-5.77, -11.539, -2.04], [-5.77, -7.693, -2.04], [-5.77, 0.0, -2.04], [-9.616, -11.539, -2.04], [-9.616, -7.693, -2.04], [-1.923, -3.846, -2.04], [-5.77, -3.846, -2.04], [-7.693, -3.846, -0.68], [0.0, 0.0, -0.68], [-3.846, -11.539, -0.68], [-3.846, -3.846, -0.68], [-3.846, 0.0, -0.68], [-7.693, -11.539, -0.68], [-7.693, -7.693, -0.68], [-3.846, -7.693, -0.68], [-7.693, -1.923, 0.68], [-3.846, -13.462, 0.68], [-3.846, -9.616, 0.68], [-3.846, -1.923, 0.68], [-7.693, -13.462, 0.68], [-7.693, -9.616, 0.68], [-7.693, -5.77, 0.68], [-3.846, -5.77, 0.68], [-5.77, -5.77, 2.04], [-5.77, -1.923, 2.04], [-9.616, -13.462, 2.04], [-1.923, -5.77, 2.04], [-1.923, -1.923, 2.04], [-5.77, -13.462, 2.04], [-5.77, -9.616, 2.04], [-9.616, -9.616, 2.04], [-5.77, -3.846, 3.4], [-5.77, 0.0, 3.4], [-9.616, -11.539, 3.4], [-1.923, -3.846, 3.4], [-1.923, 0.0, 3.4], [-5.77, -11.539, 3.4], [-5.77, -7.693, 3.4], [-9.616, -7.693, 3.4], [-3.846, -7.693, 4.76], [-3.846, -3.846, 4.76], [-3.846, 0.0, 4.76], [-7.693, -7.693, 4.76], [-7.693, -3.846, 4.76], [0.0, 0.0, 4.76], [-3.846, -11.539, 4.76], [-7.693, -11.539, 4.76], [-3.749, -5.785, 6.093], [-3.83, -1.931, 6.118], [-7.748, -13.454, 6.162], [-7.629, -5.762, 6.105], [-7.691, -1.945, 6.113], [-3.91, -13.425, 6.138], [-3.906, -9.626, 6.138], [-7.702, -9.619, 6.128], [-5.665, -5.816, 7.402], [-9.652, -9.613, 7.439], [-5.762, -2.031, 7.448], [-1.833, -5.77, 7.482], [-1.907, -1.902, 7.494], [-9.708, -13.405, 7.525], [-5.826, -13.393, 7.55], [-5.82, -9.635, 7.565], [-5.928, -0.071, 8.698], [-9.538, -7.725, 8.809], [-5.786, -15.344, 8.855], [-1.798, -3.835, 8.842], [-5.556, -3.986, 8.827], [-5.756, -7.645, 8.845], [-9.722, -11.414, 8.928], [-5.942, -11.512, 9.04], [-7.845, -15.303, 9.934], [-7.517, -4.11, 10.082], [-3.778, -7.629, 10.107], [-0.036, -0.013, 10.276], [-7.649, -7.74, 10.232], [-3.965, -11.39, 10.304], [-3.639, -3.875, 10.306], [-7.922, -11.574, 10.514], [-6.411, -2.42, 11.258], [-10.953, -13.406, 11.315], [-4.079, -1.751, 11.3], [-8.561, -13.609, 11.391], [-7.6, -1.166, 11.587], [-3.904, -9.369, 11.608], [-3.462, -5.879, 11.65], [-7.881, -5.872, 11.647], [-7.101, -9.112, 12.066], [-7.961, -10.642, 12.075], [-1.846, -5.863, 12.421], [-5.409, -8.911, 12.513], [-3.387, -1.145, 12.776], [-6.309, -3.244, 12.783], [-3.732, -13.705, 12.934], [-4.491, -5.753, 13.192], [-9.581, -9.612, 13.406], [-7.562, -1.752, 13.537], [-7.85, -8.339, 13.493], [-6.17, -6.926, 13.564], [-8.067, -14.792, 13.727], [-6.538, -13.481, 13.752], [-1.385, -3.119, 13.759], [-3.366, -10.964, 13.738], [-2.876, -4.429, 13.794], [-4.914, -12.285, 13.838], [-5.915, -0.588, 13.948], [-7.846, -11.798, 13.982], [-5.748, -4.198, 14.322], [-9.03, -6.738, 14.442], [-2.65, -1.576, 14.526], [-4.568, -9.368, 14.53], [-10.918, -14.432, 14.658], [-2.901, -8.107, 14.432], [-0.933, -0.435, 14.737], [-7.316, -5.527, 14.61], [-9.162, -13.219, 14.758], [-6.192, -10.774, 14.683], [-4.109, -3.026, 14.804], [-8.882, -10.364, 15.32], [-6.916, -2.678, 15.509], [-5.726, -7.815, 15.484], [-3.989, -6.621, 15.509], [-2.42, -5.244, 15.619], [-4.369, -12.916, 15.697], [-3.73, -0.143, 15.727], [-8.386, -4.067, 15.708], [-5.919, -14.329, 15.749], [-10.333, -11.745, 15.744], [-5.268, -1.501, 15.801], [-7.211, -9.226, 15.727], [-1.925, -2.522, 16.589], [-5.139, -5.071, 16.522], [-8.419, -7.557, 16.453], [-3.944, -10.131, 16.496], [-7.076, -12.769, 16.694], [-10.317, -15.277, 16.662], [-8.7, -13.96, 16.781], [-0.423, -1.124, 16.829], [-3.631, -3.699, 16.795], [-6.814, -6.282, 16.645], [-2.369, -8.797, 16.549], [-5.592, -11.406, 16.703], [-4.742, -2.236, 17.687], [-7.908, -4.767, 17.618], [-3.491, -7.326, 17.499], [-6.717, -9.894, 17.586], [-9.849, -12.441, 17.639], [-5.372, -15.04, 17.682], [-1.34, -3.291, 18.55], [-4.554, -5.887, 18.485], [-7.836, -8.363, 18.433], [-3.32, -10.913, 18.455], [-6.454, -13.572, 18.604], [-5.846, -0.719, 18.559], [-8.16, -14.729, 18.751], [-7.512, -1.921, 18.749], [-3.04, -4.48, 18.715], [-6.271, -7.017, 18.643], [-9.484, -9.558, 18.571], [-4.962, -12.155, 18.691], [-4.248, -2.87, 19.578], [-7.47, -5.408, 19.51], [-2.997, -7.97, 19.437], [-6.196, -10.534, 19.472], [-9.398, -13.092, 19.494], [-1.037, -0.308, 19.591], [-2.532, -1.732, 19.646], [-5.739, -4.306, 19.677], [-8.962, -6.848, 19.588], [-4.484, -9.401, 19.558], [-7.655, -12.002, 19.689], [-10.845, -14.547, 19.688], [-5.377, -1.357, 20.632], [-8.581, -3.928, 20.628], [-4.111, -6.487, 20.57], [-7.35, -9.011, 20.48], [-10.523, -11.555, 20.502], [-5.994, -14.192, 20.683], [-3.656, -0.21, 20.716], [-6.879, -2.782, 20.737], [-2.408, -5.332, 20.636], [-5.588, -7.897, 20.634], [-8.781, -10.474, 20.73], [-4.315, -13.018, 20.702], [-3.605, -3.731, 21.536], [-6.809, -6.311, 21.492], [-2.332, -8.846, 21.461], [-5.542, -11.391, 21.507], [-8.713, -13.989, 21.573], [-0.395, -1.152, 21.572], [-10.367, -15.193, 21.75], [-2.067, -2.356, 21.722], [-5.295, -4.913, 21.73], [-8.502, -7.491, 21.666], [-3.989, -10.055, 21.652], [-7.156, -12.648, 21.735], [-6.377, -3.459, 22.671], [-1.918, -6.012, 22.548], [-5.119, -8.554, 22.535], [-8.308, -11.137, 22.577], [-3.787, -13.676, 22.586], [-3.171, -0.884, 22.62], [-2.961, -4.515, 23.462], [-6.273, -7.091, 23.463], [-9.427, -9.632, 23.416], [-4.916, -12.181, 23.467], [-8.11, -14.766, 23.534], [-7.501, -1.961, 23.475], [-5.936, -0.611, 23.648], [-1.477, -3.14, 23.668], [-4.677, -5.717, 23.617], [-7.88, -8.315, 23.602], [-3.366, -10.852, 23.604], [-6.542, -13.446, 23.7]]}, "structure_relaxed_in_r2scan": {"lattice_angstrom": [[-7.693, 0.0, 0.0], [-3.846, -15.386, 0.0], [4.227, 2.787, 41.87]], "species": ["Nb", "Nb", "Nb", "Nb", "Nb", "N", "N", "N", "N", "N", "Nb", "N", "Nb", "N", "N", "N", "N", "N", "N", "Nb", "Nb", "Nb", "Nb", "Nb", "N", "N", "Nb", "N", "N", "N", "Nb", "Nb", "Nb", "Nb", "Nb", "N", "N", "N", "N", "N", "N", "N", "Si", "Si", "Si", "Si", "Si", "Si", "Si", "Si", "Si", "Si", "Si", "Si", "Si", "Si", "Si", "Si", "Si", "Si", "Si", "Si", "Si", "Si", "Si", "Si", "Si", "Si", "Si", "Si", "Si", "Si", "Si", "Si", "Si", "Si", "Si", "Si", "Si", "Si", "Si", "Si", "Si", "Si", "Si", "Si", "Si", "Si", "Si", "Si", "Si", "Si", "Si", "Si", "Si", "Si", "Si", "Si", "Si", "Si", "Si", "Si", "Si", "Si", "Si", "Si", "Si", "Si", "Si", "Si", "Si", "Si", "Si", "Si", "Si", "Si", "Si", "Si", "Si", "Si", "Si", "Si", "Si", "Si", "Si", "Si", "Si", "Si", "Si", "Si", "Si", "Si", "Si", "Si", "Si", "Si", "Si", "Si", "Si", "Si", "Si", "Si", "Si", "Si", "Si", "Si", "Si", "Si", "Si", "Si", "Si", "Si", "Si", "Si", "Si", "Si", "Si", "Si", "Si", "Si", "Si", "Si", "Si", "Si", "Si", "Si", "Si", "Si", "Si", "Si", "Si", "Si", "Si", "Si", "Si", "Si", "Si", "Si", "Si", "Si", "Si", "Si", "Si", "Si", "Si", "Si", "Si", "Si", "Si", "Si", "N", "Si", "Si", "Si", "Si", "N", "N", "N", "N", "N", "N", "N", "Nb", "Nb", "N", "Nb", "Nb", "N", "N", "N", "Nb", "Nb", "N", "Nb", "Nb", "Nb", "Nb", "Nb", "Nb", "N", "N", "N", "N", "N", "N", "N", "N", "N", "Nb", "N", "N", "N", "Nb", "Nb", "Nb", "Nb", "Nb", "N", "N", "N", "N", "N", "N", "Nb", "Nb", "Nb", "Nb", "Nb", "Nb", "N", "N", "N", "N", "N", "N", "Nb", "Nb", "Nb", "Nb", "Nb", "Nb", "N", "N", "N", "N", "N", "N", "Nb", "Nb", "Nb", "Nb", "Nb", "Nb", "N", "N", "N", "N", "N", "N", "N", "N", "N", "N", "N", "N", "Nb", "Nb", "Nb", "Nb", "Nb", "Nb", "N", "N", "N", "N", "N", "N", "Nb", "Nb", "Nb", "Nb", "Nb", "Nb", "N", "N", "N", "N", "N", "N", "Nb", "Nb", "Nb", "Nb", "Nb", "Nb", "N", "N", "N", "N", "N", "N"], "cartesian_positions_angstrom": [[-8.847, -11.962, -17.406], [-5.602, -9.382, -17.304], [-3.638, -1.675, -17.295], [-4.269, -14.576, -17.22], [-6.904, -4.326, -17.148], [-3.946, -8.249, -17.151], [-10.264, -13.395, -17.165], [-8.409, -5.724, -17.22], [-5.184, -3.103, -17.071], [-1.948, -0.581, -17.139], [-2.345, -6.936, -16.954], [-7.166, -10.78, -17.081], [-8.404, -9.061, -16.26], [-9.944, -10.496, -16.343], [-4.81, -0.202, -16.295], [-6.8, -7.848, -16.239], [-5.413, -13.032, -16.268], [-7.973, -2.716, -16.221], [-3.578, -5.33, -16.228], [-1.796, -4.18, -16.092], [-3.625, -11.958, -15.879], [-6.264, -1.632, -15.919], [-5.083, -6.812, -15.892], [-6.886, -14.535, -15.926], [-4.928, -10.34, -15.418], [-7.505, -0.041, -15.406], [-6.489, -11.658, -15.358], [-3.066, -2.52, -15.322], [-8.105, -12.85, -15.408], [-6.217, -5.15, -15.211], [-3.339, -9.133, -15.194], [-4.623, -3.844, -15.192], [-1.483, -1.35, -14.99], [-9.766, -14.014, -15.082], [-8.029, -6.106, -15.102], [-9.458, -7.628, -14.806], [-4.842, -7.78, -14.289], [-6.304, -14.914, -14.185], [-10.488, -12.404, -14.118], [-1.406, -4.706, -14.167], [-5.793, -2.073, -13.948], [-9.928, -9.75, -13.508], [-5.752, -0.383, -13.083], [-9.549, -8.126, -13.058], [-1.585, -3.38, -13.062], [-9.976, -11.331, -12.844], [-5.613, -3.401, -12.794], [-5.982, -10.885, -12.835], [-5.536, -8.428, -12.809], [-2.037, -0.26, -12.703], [-7.581, -7.733, -11.759], [-7.905, -11.516, -11.609], [-3.569, -3.72, -11.659], [-7.637, -0.059, -11.629], [-3.692, -7.743, -11.526], [-7.564, -3.765, -11.534], [-3.997, -0.142, -11.489], [-4.112, -11.48, -11.453], [-7.631, -5.799, -10.34], [-3.786, -5.717, -10.332], [-7.766, -13.476, -10.284], [-3.893, -13.492, -10.259], [-7.775, -9.601, -10.233], [-7.658, -1.884, -10.137], [-3.821, -9.598, -10.079], [-3.816, -1.974, -10.086], [-5.724, -5.768, -8.934], [-1.874, -5.764, -8.933], [-5.823, -13.506, -8.902], [-9.655, -13.45, -8.88], [-5.824, -9.594, -8.858], [-5.755, -1.936, -8.777], [-9.602, -9.599, -8.761], [-1.882, -1.925, -8.777], [-5.783, -11.555, -7.531], [-5.775, -7.672, -7.511], [-1.893, -3.88, -7.492], [-5.772, -3.885, -7.488], [-1.923, -7.646, -7.484], [-9.613, -15.362, -7.482], [-9.602, -11.554, -7.47], [-5.78, -15.371, -7.464], [-3.854, 0.007, -6.111], [-7.679, -11.551, -6.122], [-7.689, -7.672, -6.127], [0.002, 0.008, -6.119], [-3.858, -11.542, -6.139], [-3.854, -7.682, -6.131], [-3.834, -3.861, -6.135], [-7.683, -3.861, -6.115], [-7.693, -13.462, -4.76], [-7.693, -9.616, -4.76], [-7.693, -5.77, -4.76], [-3.846, -13.462, -4.76], [-3.846, -9.616, -4.76], [-3.846, -5.77, -4.76], [-3.846, -1.923, -4.76], [-7.693, -1.923, -4.76], [-1.923, -1.923, -3.4], [-5.77, -13.462, -3.4], [-5.77, -9.616, -3.4], [-5.77, -1.923, -3.4], [-9.616, -13.462, -3.4], [-9.616, -9.616, -3.4], [-1.923, -5.77, -3.4], [-5.77, -5.77, -3.4], [-1.923, 0.0, -2.04], [-5.77, -11.539, -2.04], [-5.77, -7.693, -2.04], [-5.77, 0.0, -2.04], [-9.616, -11.539, -2.04], [-9.616, -7.693, -2.04], [-1.923, -3.846, -2.04], [-5.77, -3.846, -2.04], [-7.693, -3.846, -0.68], [0.0, 0.0, -0.68], [-3.846, -11.539, -0.68], [-3.846, -3.846, -0.68], [-3.846, 0.0, -0.68], [-7.693, -11.539, -0.68], [-7.693, -7.693, -0.68], [-3.846, -7.693, -0.68], [-7.693, -1.923, 0.68], [-3.846, -13.462, 0.68], [-3.846, -9.616, 0.68], [-3.846, -1.923, 0.68], [-7.693, -13.462, 0.68], [-7.693, -9.616, 0.68], [-7.693, -5.77, 0.68], [-3.846, -5.77, 0.68], [-5.77, -5.77, 2.04], [-5.77, -1.923, 2.04], [-9.616, -13.462, 2.04], [-1.923, -5.77, 2.04], [-1.923, -1.923, 2.04], [-5.77, -13.462, 2.04], [-5.77, -9.616, 2.04], [-9.616, -9.616, 2.04], [-5.77, -3.846, 3.4], [-5.77, 0.0, 3.4], [-9.616, -11.539, 3.4], [-1.923, -3.846, 3.4], [-1.923, 0.0, 3.4], [-5.77, -11.539, 3.4], [-5.77, -7.693, 3.4], [-9.616, -7.693, 3.4], [-3.846, -7.693, 4.76], [-3.846, -3.846, 4.76], [-3.846, 0.0, 4.76], [-7.693, -7.693, 4.76], [-7.693, -3.846, 4.76], [0.0, 0.0, 4.76], [-3.846, -11.539, 4.76], [-7.693, -11.539, 4.76], [-3.738, -5.786, 6.09], [-3.839, -1.929, 6.118], [-7.738, -13.448, 6.174], [-7.641, -5.761, 6.099], [-7.702, -1.945, 6.1], [-3.896, -13.415, 6.14], [-3.902, -9.628, 6.138], [-7.697, -9.616, 6.133], [-5.667, -5.81, 7.374], [-9.648, -9.617, 7.45], [-5.782, -2.018, 7.439], [-1.829, -5.76, 7.5], [-1.911, -1.896, 7.484], [-9.702, -13.381, 7.542], [-5.804, -13.379, 7.556], [-5.812, -9.643, 7.57], [-5.959, -0.06, 8.688], [-9.546, -7.723, 8.816], [-5.78, -15.345, 8.838], [-1.79, -3.817, 8.847], [-5.571, -3.983, 8.788], [-5.756, -7.638, 8.811], [-9.679, -11.4, 8.971], [-5.93, -11.504, 9.069], [-7.853, -15.304, 9.884], [-7.5, -4.067, 10.09], [-3.804, -7.607, 10.106], [-0.051, 0.038, 10.275], [-7.642, -7.731, 10.21], [-3.947, -11.356, 10.332], [-3.656, -3.826, 10.284], [-7.887, -11.574, 10.57], [-6.4, -2.398, 11.278], [-10.925, -13.379, 11.343], [-4.094, -1.711, 11.29], [-8.55, -13.639, 11.355], [-7.613, -1.123, 11.592], [-3.876, -9.331, 11.622], [-3.484, -5.82, 11.597], [-7.876, -5.862, 11.6], [-7.102, -9.063, 12.096], [-7.907, -10.63, 12.138], [-1.86, -5.86, 12.328], [-5.4, -8.933, 12.548], [-3.416, -1.081, 12.758], [-6.338, -3.149, 12.848], [-3.739, -13.588, 12.98], [-4.502, -5.663, 13.168], [-9.583, -9.527, 13.45], [-7.618, -1.637, 13.502], [-7.821, -8.281, 13.53], [-6.169, -6.823, 13.579], [-7.967, -14.711, 13.705], [-6.565, -13.294, 13.652], [-1.375, -3.049, 13.825], [-3.342, -10.867, 13.8], [-2.877, -4.347, 13.702], [-4.931, -12.14, 13.818], [-5.941, -0.505, 13.974], [-7.904, -11.615, 14.114], [-5.781, -4.102, 14.385], [-9.056, -6.54, 14.314], [-2.681, -1.464, 14.547], [-4.573, -9.175, 14.509], [-10.882, -14.365, 14.658], [-2.817, -7.997, 14.605], [-0.922, -0.354, 14.772], [-7.321, -5.486, 14.751], [-9.151, -13.113, 14.777], [-6.158, -10.686, 14.729], [-4.109, -2.947, 14.855], [-8.898, -10.198, 15.461], [-6.95, -2.575, 15.582], [-5.708, -7.694, 15.589], [-4.046, -6.464, 15.373], [-2.442, -5.111, 15.598], [-4.359, -12.788, 15.656], [-3.741, -0.09, 15.822], [-8.408, -3.975, 15.764], [-5.984, -14.198, 15.598], [-10.31, -11.626, 15.805], [-5.28, -1.396, 15.786], [-7.168, -9.113, 15.744], [-1.961, -2.432, 16.618], [-5.127, -5.008, 16.527], [-8.383, -7.484, 16.509], [-3.943, -10.031, 16.495], [-7.071, -12.664, 16.644], [-10.328, -15.198, 16.665], [-8.685, -13.891, 16.785], [-0.46, -1.029, 16.884], [-3.656, -3.585, 16.87], [-6.836, -6.174, 16.798], [-2.348, -8.706, 16.748], [-5.572, -11.31, 16.767], [-4.772, -2.136, 17.714], [-7.919, -4.658, 17.664], [-3.465, -7.218, 17.507], [-6.697, -9.785, 17.649], [-9.848, -12.371, 17.666], [-5.392, -14.916, 17.64], [-1.354, -3.186, 18.594], [-4.487, -5.851, 18.515], [-7.837, -8.251, 18.525], [-3.306, -10.828, 18.506], [-6.449, -13.499, 18.574], [-5.855, -0.607, 18.594], [-8.149, -14.648, 18.792], [-7.5, -1.84, 18.791], [-3.03, -4.408, 18.781], [-6.219, -6.947, 18.724], [-9.417, -9.543, 18.678], [-4.962, -12.07, 18.752], [-4.267, -2.789, 19.611], [-7.434, -5.32, 19.561], [-2.963, -7.913, 19.443], [-6.202, -10.458, 19.521], [-9.391, -13.002, 19.543], [-1.045, -0.221, 19.559], [-2.534, -1.654, 19.733], [-5.719, -4.238, 19.748], [-8.949, -6.767, 19.672], [-4.464, -9.336, 19.667], [-7.654, -11.918, 19.724], [-10.859, -14.458, 19.735], [-5.384, -1.25, 20.66], [-8.597, -3.82, 20.663], [-4.106, -6.388, 20.613], [-7.327, -8.934, 20.58], [-10.521, -11.484, 20.569], [-6.017, -14.077, 20.664], [-3.656, -0.125, 20.844], [-6.898, -2.688, 20.844], [-2.406, -5.263, 20.739], [-5.579, -7.799, 20.697], [-8.788, -10.378, 20.791], [-4.316, -12.934, 20.796], [-3.614, -3.658, 21.586], [-6.814, -6.198, 21.544], [-2.328, -8.764, 21.543], [-5.556, -11.297, 21.564], [-8.744, -13.878, 21.601], [-0.426, -1.053, 21.61], [-10.377, -15.123, 21.796], [-2.09, -2.258, 21.808], [-5.345, -4.77, 21.818], [-8.489, -7.409, 21.76], [-3.981, -9.995, 21.739], [-7.16, -12.568, 21.775], [-6.379, -3.388, 22.797], [-1.909, -5.922, 22.651], [-5.114, -8.468, 22.6], [-8.28, -11.084, 22.666], [-3.786, -13.614, 22.673], [-3.163, -0.809, 22.746], [-2.978, -4.406, 23.53], [-6.273, -7.002, 23.488], [-9.386, -9.585, 23.469], [-4.896, -12.106, 23.524], [-8.116, -14.681, 23.547], [-7.481, -1.89, 23.514], [-5.945, -0.529, 23.744], [-1.459, -3.059, 23.78], [-4.689, -5.636, 23.722], [-7.902, -8.214, 23.711], [-3.352, -10.752, 23.722], [-6.544, -13.345, 23.751]]}}], "notes_on_the_results": {"notes": ["the relaxation of cell 1 stopped before it had settled, so those values aren't a fully relaxed interface's", "the search could add or remove atoms at the chemical potentials given, as if from a reservoir, and the interface energy includes what that gained; had the two crystals been their only source, with pure elements left over, the same cells would give 2.05 J/m², or less if those elements reacted in turn"]}, "run_times": ["structure search with the learned potential PET-MAD, 4 runs (142 to 321 atoms): 1,010 to 1,606 s each on 16 vCPUs (AMD EPYC).", "r²SCAN relaxation in our DFT code, 2 runs (142 to 268 atoms): 501 to 3,377 s each on 16 vCPUs (AMD EPYC, Intel Xeon).", "r²SCAN single point in our DFT code (268 atoms): 461 s on 60 vCPUs (AMD EPYC).", "r²SCAN single point in our DFT code (142 atoms): 286 s on 16 vCPUs (Intel Xeon).", "r²SCAN relaxation in our DFT code (321 atoms): 1,434 s on 60 vCPUs (Intel Xeon).", "r²SCAN single point in our DFT code (321 atoms): 143 s on 60 vCPUs (AMD EPYC)."]}